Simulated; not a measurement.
{"formula": "BaY2PtO5", "space_group": "P4/mbm", "property": "Bader charges", "method": {"name": "r²SCAN, with Bader's analysis of the density", "program": "our DFT code", "known_error": "In our tests on over 100 crystals, our DFT code's and VASP's mean charges of an element differed by 0.01 e in the median, and by about 0.3 e at most, in perchlorates, where our DFT code's match a calculation with all the electrons."}, "notes": ["Sites are numbered by element in the order of the structure's list, and are given only where an element's atoms differ by 0.05 e or more.", "A Bader charge is not an oxidation state: in a salt it's usually smaller, and in an alloy it also counts how the atoms share the space.", "Our own script averages the atoms' charges, and gives any maximum of the density on a bond between two like atoms of a non-metal or metalloid to those atoms.", "The values leave out spin–orbit coupling.", "The remaining notes are on the crystal's structure and ground state.", "In our tests on compounds of Rh, Ir, Pd, Pt or Au with oxygen or a halogen, the gap in r²SCAN was typically 30 to 50% narrower than HSE06's, which may itself be too wide.", "With spin–orbit coupling a gap in r²SCAN is usually too narrow, so it needn't be nearer the real one than the gap without."], "structure": {"cell": {"a": 6.542, "c": 5.887}, "sites": [["Ba", "2a", 0, 0, 0], ["Y", "4h", 0.1743, 0.6743, 0.5], ["Pt", "2d", 0, 0.5, 0], ["O", "2b", 0, 0, 0.5], ["O", "8k", 0.3606, 0.8606, 0.2616]], "relaxed_in": "r²SCAN", "starting_structure": "a calculated one from the Alexandria database"}, "values": {"mean_charges_e": {"Ba": 1.54, "Y": 2.2, "Pt": 0.7, "O": -1.33}, "charges_of_unlike_sites_e": {"O1": -1.46, "O2": -1.29}, "mean_basin_volumes_Å3": {"Ba": 22.0, "Y": 12.0, "Pt": 18.0, "O": 12.4}}, "ground_state": {"method": "r²SCAN", "program": "our DFT code", "energy_above_hull_meV_per_atom": 8, "magnetic_order": "none"}, "run_times": {"this_property": ["Our DFT code, r²SCAN single point with Bader charges (18 atoms, 144 k-points): 21 s on 4 vCPUs (AMD EPYC)."]}}